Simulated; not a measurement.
{"material": "amorphous Ti₆₀Zr₂₈Mg₁₂ oxide", "nominal_atomic_percent": {"Mg": 4.17, "O": 65.28, "Ti": 20.83, "Zr": 9.72}, "how_its_cells_were_made": "The learned potential PET-MAD-S 1.6 cooled 6 melts of about 101 atoms (starting temperature 3300 to 4000 K) at 73 to 89 K/ps, with its pressure corrected to DFT's, to 45% of their starting temperature, and then to 300 K in a few ps. VASP, in r²SCAN+rVV10 without spin, then relaxed each glass's atoms and volume at 0 K. Springs kept the hot anions from pairing. So fast a quench leaves more disorder than a real glass has, and the composition may really crystallise or unmix.", "cell": "Number 2 of 6. One cell's values scatter about the glass's.", "atoms_in_the_cell": {"Mg": 4, "O": 66, "Ti": 21, "Zr": 10}, "structure": {"method": "A learned potential's quench, last relaxed in r²SCAN+rVV10 by our DFT code.", "cubic_cell_side_angstrom": 10.441, "positions_angstrom": {"Mg": [[9.77, 1.06, 2.96], [8.44, 2.43, 5.34], [6.14, 2.35, 3.26], [3.69, 9.0, 6.3]], "O": [[7.35, 0.41, 9.01], [10.43, 4.57, 6.18], [9.44, 5.55, 3.05], [8.13, 9.23, 6.76], [3.4, 7.12, 0.03], [9.97, 7.26, 7.04], [7.82, 6.28, 9.51], [9.91, 2.92, 3.84], [6.68, 1.34, 4.96], [5.84, 1.2, 1.66], [8.14, 7.49, 1.88], [2.11, 3.19, 3.34], [3.29, 2.42, 7.5], [7.43, 9.69, 1.02], [2.08, 8.42, 5.25], [7.06, 4.55, 1.58], [9.88, 7.93, 3.99], [4.65, 9.68, 10.14], [7.12, 3.5, 6.59], [5.2, 4.19, 3.68], [1.95, 7.7, 2.78], [0.1, 7.29, 0.88], [3.93, 6.45, 2.95], [1.64, 5.21, 1.26], [4.13, 7.93, 8.09], [1.65, 7.33, 8.78], [4.34, 7.13, 5.4], [8.7, 3.75, 8.75], [1.06, 0.28, 3.69], [0.92, 2.06, 0.91], [0.64, 1.87, 8.26], [3.08, 10.16, 8.02], [2.87, 1.06, 2.13], [6.58, 6.29, 3.54], [10.06, 9.97, 1.54], [8.01, 6.39, 5.62], [5.91, 4.71, 9.38], [8.65, 1.48, 7.09], [4.63, 4.39, 6.24], [3.66, 5.38, 8.7], [7.57, 3.74, 4.07], [9.11, 8.71, 9.3], [4.73, 9.21, 2.4], [4.33, 1.91, 4.1], [9.01, 0.25, 4.62], [0.5, 10.2, 6.85], [0.54, 5.14, 8.92], [8.26, 1.99, 2.07], [5.6, 7.15, 1.11], [9.28, 1.4, 10.02], [6.56, 8.3, 8.81], [4.32, 4.33, 1.02], [1.41, 5.55, 4.02], [1.5, 2.31, 5.57], [7.13, 8.81, 3.94], [3.85, 1.85, 10.44], [6.08, 6.3, 7.27], [5.58, 1.87, 8.01], [9.37, 4.11, 0.74], [2.56, 9.32, 0.86], [6.88, 2.64, 10.08], [5.47, 10.07, 6.37], [2.26, 3.72, 9.83], [1.01, 10.05, 9.59], [3.1, 0.48, 5.65], [2.31, 6.01, 6.33]], "Ti": [[5.37, 5.3, 2.34], [3.62, 7.86, 1.76], [7.69, 4.59, 10.16], [2.66, 8.77, 9.3], [7.48, 2.45, 8.09], [0.66, 6.37, 2.35], [2.11, 5.73, 9.86], [0.81, 3.81, 4.71], [2.69, 6.86, 4.48], [2.52, 1.47, 4.05], [1.19, 0.17, 0.86], [9.2, 8.5, 0.67], [8.36, 6.92, 3.87], [7.39, 10.06, 5.26], [0.66, 5.94, 7.23], [4.14, 6.0, 6.88], [6.59, 8.5, 2.11], [7.6, 1.18, 0.46], [8.61, 3.87, 2.48], [1.97, 1.18, 7.21], [4.36, 0.38, 1.16]], "Zr": [[0.09, 3.17, 9.71], [4.81, 1.64, 6.03], [2.71, 3.14, 1.39], [5.4, 6.73, 9.44], [6.43, 5.0, 5.32], [7.99, 7.32, 7.63], [4.36, 3.31, 9.14], [0.32, 9.41, 5.02], [5.62, 9.99, 8.44], [9.55, 0.08, 8.36]]}}, "density": {"method": "The volume that VASP's r²SCAN+rVV10 gave after the learned potential's quench.", "known_error": "It was 4% from the measured density (root mean square) in 45 oxide glasses and dense films.", "g_per_cm3": 4.48}, "thermal_conductivity": {"method": "Calculated by the harmonic theory of Allen and Feldman, in r²SCAN+rVV10 without spin, by our plane-wave PAW DFT code. That relaxed the cell's atoms again at its volume, to 0.003 eV/Å, and found its force constants by perturbation theory, at 500 eV and Γ. They were interpolated to 4×4×4 wavevectors, with the long-ranged forces of the Born charges. A mode's diffusivity sums its couplings to the others by the heat flux, and we gave that sum's delta function a Gaussian's standard deviation of 1.2 meV, which is four spacings of the lower half of the modes. The modes have Bose–Einstein statistics, and the structure is frozen at every temperature. Anharmonicity, the long free paths of sound waves, any electrons' heat and a film's interfaces are left out.", "known_error": "It usually reads low, and it failed its check on films. For about 55 bulk oxide glasses at room temperature, it gave a median 0.8 of the measured value, and 0.65 to 1.1 for eight in ten. About a quarter of those were measured as diffusivities, which we multiplied by our own heat capacities. For 19 oxide and nitride films the median was 0.8 too, but that range was 0.5 to 1.6, and it predicted the changes between one laboratory's films no better than assuming none. In–Zn and In–Ga–Zn oxides read 0.45 to 0.75, and no oxide of Hf or Zr could be checked. Other temperatures are nearly unchecked, and the cold values can be much lower still, as Si₃N₄'s was at 100 K.", "at_300_k_w_per_m_k": 1.19, "along_x_y_and_z_at_300_k_w_per_m_k": [1.18, 1.15, 1.24], "by_temperature_w_per_m_k": {"100 K": 0.523, "150 K": 0.78, "200 K": 0.966, "250 K": 1.1, "300 K": 1.19, "400 K": 1.31, "500 K": 1.37, "600 K": 1.41}}, "dielectric_response": {"method": "Perturbation theory in r²SCAN+rVV10 by our DFT code, on a shifted 2×2×2 mesh, with the ions' part from the harmonic modes at Γ. One soft mode can dominate that part in a cell.", "known_error": "These weren't themselves checked against measurements. In 356 oxide cells both constants were a median 2% above those of a method in VASP, whose static constant erred by about 25% against measured oxides. That one was 1.6 to 1.8 times too high for five of nine films with much La or Zr, and only 0.4 to 0.6 of the four highest measured constants, those of Nb₂O₅, SrTa₂O₆, LaLuO₃ and a bismuth borate.", "electronic_dielectric_constant": 5.22, "static_dielectric_constant": 27.9, "mean_born_charges_e": {"Mg": 2.31, "O": -2.59, "Ti": 5.08, "Zr": 5.51}}, "run_times": ["r²SCAN+rVV10 relaxation, perturbation theory with a field and Allen–Feldman sums in our DFT code (101 atoms): 500 s on 16 vCPUs (AMD EPYC)."]}